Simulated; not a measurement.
{"formula": "C24H20Cl2CuN4O4", "space_group": "P-1", "property": "refractive index and optical absorption", "method": {"name": "r²SCAN+rVV10 by independent particles, moved to HSE06's gap, without excitons, local fields, phonons or spin–orbit coupling", "program": "dft", "known_error": "We have no test on magnets, and in our tests on 54 other crystals with direct gaps over 1.2 eV, it missed the refractive index measured below the gap by 3% on average."}, "notes": ["In a magnet one shift for all transitions is crude, and those within an ion's own shell, which colour many such crystals, are missing. Local fields, which are strong in a molecule or a molecular ion, would lower the index most along its bonds, and can halve the birefringence, though they hardly changed a carbonate's.", "The onsets share the error of HSE06's gap. In our tests on nine magnetic oxides of copper, HSE06's gap was always wider than the measured one, by 1.4 eV on average.", "Coordinates of k are in the reciprocal axes of the conventional cell.", "The remaining notes are on the crystal's structure and ground state.", "r²SCAN binds monovalent Cu in oxides too weakly against divalent Cu and the metal, by about 0.1 eV for each Cu atom in our test against measurement. So it makes Cu₂O unstable against CuO and Cu, though the real one is stable.", "Without a U, the gap in r²SCAN+rVV10 of a compound with moments on an open d shell can be several times too narrow.", "r²SCAN+rVV10 can choose the wrong magnetic order, or give one to a crystal that really has none."], "caution": "The crystal's structure or ground state is in some doubt; see the notes after the results.", "values": {"refractive_index_at_long_wavelengths": 1.91, "electronic_permittivity": 3.66, "refractive_index_at_589_nm": 1.99, "refractive_index_at_589_nm_by_polarisation": {"at 41° from b": 1.59, "at 53° from a": 2.09, "at 34° from c": 2.25}, "birefringence_at_long_wavelengths": 0.566, "birefringence_at_589_nm": 0.662, "abbe_number": 14, "onset_of_direct_absorption_at_1_per_μm_eV": 3.28, "onset_above_band_gap_eV": 0.28, "onset_of_direct_absorption_at_10_per_μm_eV": 3.83, "direct_absorption_at_589_nm_per_μm": 0, "efficiency_of_an_ideal_solar_cell_0.5_μm_thick_by_direct_absorption_percent": 2.6}, "structure": {"cell": {"a": 8.508, "b": 8.664, "c": 8.735, "alpha": 67.6, "beta": 86.53, "gamma": 62.72}, "sites": [["N", "2i", 0.1934, 0.8817, 0.8795], ["N", "2i", 0.3166, 0.9571, 0.1349], ["H", "2i", 0.0322, 0.2957, 0.4834], ["H", "2i", 0.0048, 0.9325, 0.7072], ["H", "2i", 0.1241, 0.4802, 0.8724], ["H", "2i", 0.1176, 0.4121, 0.369], ["H", "2i", 0.1891, 0.338, 0.675], ["H", "2i", 0.2202, 0.4997, 0.1255], ["H", "2i", 0.2237, 0.7631, 0.5502], ["H", "2i", 0.2709, 0.0813, 0.3022], ["H", "2i", 0.4074, 0.1175, 0.5572], ["H", "2i", 0.4506, 0.4088, 0.3349], ["Cu", "1a", 0, 0, 0], ["C", "2i", 0.1467, 0.8675, 0.7449], ["C", "2i", 0.2621, 0.3996, 0.9307], ["C", "2i", 0.2699, 0.7714, 0.6586], ["C", "2i", 0.3146, 0.4106, 0.0677], ["C", "2i", 0.3298, 0.2591, 0.7239], ["C", "2i", 0.3726, 0.9731, 0.266], ["C", "2i", 0.3691, 0.8029, 0.9366], ["C", "2i", 0.3881, 0.279, 0.8587], ["C", "2i", 0.4289, 0.8267, 0.0723], ["C", "2i", 0.4479, 0.6781, 0.7208], ["C", "2i", 0.4506, 0.1352, 0.6606], ["C", "2i", 0.5019, 0.69, 0.8629], ["O", "2i", 0.1049, 0.2992, 0.3922], ["O", "2i", 0.1514, 0.082, 0.0625], ["Cl", "2i", 0.1369, 0.6779, 0.3179]], "relaxed_in": "r²SCAN+rVV10", "starting_structure": "a measured one from the Crystallography Open Database"}, "ground_state": {"method": "r²SCAN+rVV10", "program": "dft", "energy_above_hull_meV_per_atom": 267, "magnetic_order": "ferromagnetic", "kind_of_order_is_decided_in_this_method": false}, "notes_on_the_results": {"notes": ["Every transition is moved up by 1.35 eV, which makes the least direct gap 3.10 eV, as in HSE06. The band gap in HSE06 is 3.00 eV, and without a phonon or the flip of a spin nothing is absorbed between the two.", "The transition across r²SCAN+rVV10's least direct gap, at the zone-boundary point k = (0.5, 0, 0), is forbidden or nearly so: its Kane energy 2|p|²/m is under 0.01 eV. The first transition at that point whose mean Kane energy is 1 eV or more lies 1.27 eV higher.", "Some polarisation reaches 1 per μm at 3.13 eV, and at 3.56 eV all of them do, a spread of 0.43 eV. The first polarisation lies at 54° from a and the last at 8° from c, 69° apart. In between, the strongest absorption falls back to 1.1 per μm, at 3.24 eV.", "Up to 10 eV, the mean ε₂, smoothed by 0.1 eV, has peaks of 5.1 at 4.7 eV, 5.7 at 5.2 eV, 2.1 at 6.8 eV and 1.5 at 8.4 eV.", "Sunlight (AM1.5G) offers 1.9 mA/cm² above the band gap of 3.00 eV, of which a film 500 nm thick on a mirror, with no reflection at its front, absorbs 1.0 by direct transitions. With only the radiative loss of a perfect absorber with that gap, a film's efficiency would be 2.6%.", "The remaining notes are on the crystal's structure and ground state.", "The magnetic order is undecided, since the lowest states are too close to rank with confidence. The spins lie 8.5 Å or more apart and hardly couple, so they would be paramagnetic at all but the lowest temperatures."]}, "run_times": {"this_property": ["HSE06 single point with band energies (55 atoms, 3×3×3 k-mesh, bands at 8 k-points, spin-polarised): 84 s on 32 vCPUs (Intel Xeon).", "r²SCAN+rVV10 single point with independent-particle optics (55 atoms, 80 k-points, 40-point k-mesh for the optics, 227 bands, k·p interpolation between the k-points, spin-polarised): 4.0 min on 16 vCPUs (Intel Xeon).", "r²SCAN+rVV10 single point with independent-particle optics (55 atoms, 80 k-points, 1 k-point for the optics, 71 empty bands, spin-polarised): 84 s on 16 vCPUs (AMD EPYC).", "Together these used 2.2 vCPU-hours."]}}